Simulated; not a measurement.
{"formula": "Gd(SO4)(OH)", "space_group": "P2_1/c", "property": "infrared spectrum", "method": {"name": "r²SCAN, from the harmonic vibrations at Γ and the Born charges, with those charges from Berry phases, and with the electronic permittivity in HSE06", "program": "dft", "known_error": "In our tests of r²SCAN on 200 measured infrared and Raman lines of 41 crystals, half of the frequencies were within 1.6% and nine in ten within 7%, soft ones worst, but no intensity was compared with a measurement; none of those tests was on a magnet."}, "notes": ["In our tests HSE06's electronic permittivity was 5% below the measured one in MnO, and 7 to 25% below PBEsol+U's in four oxides.", "By symmetry, the optical modes are 24Ag + 24Bg, seen in Raman spectra alone; and 23Au + 22Bu, seen in infrared spectra alone.", "Only a few kinds of bond are examined in naming a mode's motion, so it may also stretch others.", "The lines are at their harmonic, transverse frequencies. Stability away from Γ wasn't calculated. Intensities are areas, averaged over directions and for a mole of the formula as it's written. A relative one has the largest as 100, and is null where symmetry forbids the line. Brackets give the direction of the field that is absorbed. Only the main shares of the kinetic energy are given.", "Harmonic stretches of bonds to H lie several per cent above the real ones.", "The remaining notes are on the crystal's structure and ground state.", "The gap in r²SCAN is typically 20 to 30% too narrow, by our tests.", "r²SCAN can choose the wrong magnetic order, or give one to a crystal that really has none."], "caution": "The crystal's structure or ground state is in some doubt; see the notes after the results.", "values": {"infrared_active_lines": 45, "strongest_line_cm-1": 1152, "its_intensity_km_per_mol": 901, "total_intensity_km_per_mol": 5616, "highest_polar_longitudinal_frequency_cm-1": 3679, "lines": [{"frequency_cm-1": 40, "symmetry": "Au (∥ b)", "relative_intensity": 0, "raman_active": false, "kinetic_energy": "Gd 63%, O 26%"}, {"frequency_cm-1": 69, "symmetry": "Au (∥ b)", "relative_intensity": 0, "raman_active": false, "kinetic_energy": "Gd 84%"}, {"frequency_cm-1": 93, "symmetry": "Ag", "relative_intensity": null, "raman_active": true, "kinetic_energy": "Gd 74%, O 18%"}, {"frequency_cm-1": 96, "symmetry": "Ag", "relative_intensity": null, "raman_active": true, "kinetic_energy": "Gd 75%, O 17%"}, {"frequency_cm-1": 101, "symmetry": "Bg", "relative_intensity": null, "raman_active": true, "kinetic_energy": "Gd 84%"}, {"frequency_cm-1": 119, "symmetry": "Au (∥ b)", "relative_intensity": 0, "raman_active": false, "kinetic_energy": "O 74%, Gd 17%"}, {"frequency_cm-1": 119, "symmetry": "Bg", "relative_intensity": null, "raman_active": true, "kinetic_energy": "Gd 88%"}, {"frequency_cm-1": 122, "symmetry": "Ag", "relative_intensity": null, "raman_active": true, "kinetic_energy": "O 62%, S 25%", "motion": "shifts SO₄ groups"}, {"frequency_cm-1": 123, "symmetry": "Bu (⊥ b)", "relative_intensity": 2, "raman_active": false, "kinetic_energy": "Gd 69%, O 28%"}, {"frequency_cm-1": 125, "symmetry": "Bg", "relative_intensity": null, "raman_active": true, "kinetic_energy": "O 69%, S 19%", "motion": "shifts SO₄ groups"}, {"frequency_cm-1": 132, "symmetry": "Bg", "relative_intensity": null, "raman_active": true, "kinetic_energy": "Gd 52%, O 40%"}, {"frequency_cm-1": 134, "symmetry": "Bu (⊥ b)", "relative_intensity": 18, "raman_active": false, "kinetic_energy": "O 50%, Gd 36%"}, {"frequency_cm-1": 134, "symmetry": "Ag", "relative_intensity": null, "raman_active": true, "kinetic_energy": "O 55%, Gd 25%, S 21%", "motion": "shifts SO₄ groups"}, {"frequency_cm-1": 142, "symmetry": "Au (∥ b)", "relative_intensity": 0, "raman_active": false, "kinetic_energy": "O 74%, Gd 17%"}, {"frequency_cm-1": 142, "symmetry": "Bu (⊥ b)", "relative_intensity": 21, "raman_active": false, "kinetic_energy": "O 45%, Gd 40%", "motion": "stretches Gd–O"}, {"frequency_cm-1": 145, "symmetry": "Bg", "relative_intensity": null, "raman_active": true, "kinetic_energy": "O 90%", "motion": "turns SO₄ groups"}, {"frequency_cm-1": 146, "symmetry": "Ag", "relative_intensity": null, "raman_active": true, "kinetic_energy": "O 58%, Gd 40%"}, {"frequency_cm-1": 147, "symmetry": "Ag", "relative_intensity": null, "raman_active": true, "kinetic_energy": "O 61%, Gd 38%"}, {"frequency_cm-1": 157, "symmetry": "Bu (⊥ b)", "relative_intensity": 0, "raman_active": false, "kinetic_energy": "O 94%", "motion": "turns SO₄ groups"}, {"frequency_cm-1": 172, "symmetry": "Au (∥ b)", "relative_intensity": 2, "raman_active": false, "kinetic_energy": "O 83%", "motion": "turns SO₄ groups"}, {"frequency_cm-1": 172, "symmetry": "Bg", "relative_intensity": null, "raman_active": true, "kinetic_energy": "O 73%, Gd 24%", "motion": "turns SO₄ groups"}, {"frequency_cm-1": 178, "symmetry": "Au (∥ b)", "relative_intensity": 3, "raman_active": false, "kinetic_energy": "O 79%", "motion": "stretches Gd–O"}, {"frequency_cm-1": 179, "symmetry": "Bu (⊥ b)", "relative_intensity": 3, "raman_active": false, "kinetic_energy": "O 91%", "motion": "turns SO₄ groups"}, {"frequency_cm-1": 192, "symmetry": "Bg", "relative_intensity": null, "raman_active": true, "kinetic_energy": "O 81%", "motion": "turns SO₄ groups"}, {"frequency_cm-1": 200, "symmetry": "Ag", "relative_intensity": null, "raman_active": true, "kinetic_energy": "O 82%", "motion": "turns SO₄ groups"}, {"frequency_cm-1": 203, "symmetry": "Bu (⊥ b)", "relative_intensity": 2, "raman_active": false, "kinetic_energy": "O 72%, S 24%", "motion": "shifts SO₄ groups"}, {"frequency_cm-1": 204, "symmetry": "Au (∥ b)", "relative_intensity": 23, "raman_active": false, "kinetic_energy": "O 60%, Gd 29%"}, {"frequency_cm-1": 210, "symmetry": "Bg", "relative_intensity": null, "raman_active": true, "kinetic_energy": "O 74%, S 22%", "motion": "shifts SO₄ groups"}, {"frequency_cm-1": 213, "symmetry": "Au (∥ b)", "relative_intensity": 0, "raman_active": false, "kinetic_energy": "O 82%", "motion": "stretches Gd–O"}, {"frequency_cm-1": 214, "symmetry": "Ag", "relative_intensity": null, "raman_active": true, "kinetic_energy": "O 88%", "motion": "turns SO₄ groups"}, {"frequency_cm-1": 221, "symmetry": "Ag", "relative_intensity": null, "raman_active": true, "kinetic_energy": "O 72%, S 17%", "motion": "shifts SO₄ groups"}, {"frequency_cm-1": 227, "symmetry": "Bu (⊥ b)", "relative_intensity": 1, "raman_active": false, "kinetic_energy": "O 86%", "motion": "turns SO₄ groups"}, {"frequency_cm-1": 236, "symmetry": "Bg", "relative_intensity": null, "raman_active": true, "kinetic_energy": "O 66%, S 22%", "motion": "shifts SO₄ groups"}, {"frequency_cm-1": 287, "symmetry": "Ag", "relative_intensity": null, "raman_active": true, "kinetic_energy": "O 92%", "motion": "shifts OH groups"}, {"frequency_cm-1": 288, "symmetry": "Au (∥ b)", "relative_intensity": 0, "raman_active": false, "kinetic_energy": "O 93%", "motion": "shifts OH groups"}, {"frequency_cm-1": 290, "symmetry": "Bu (⊥ b)", "relative_intensity": 14, "raman_active": false, "kinetic_energy": "O 92%", "motion": "shifts OH groups"}, {"frequency_cm-1": 290, "symmetry": "Bg", "relative_intensity": null, "raman_active": true, "kinetic_energy": "O 87%", "motion": "shifts OH groups"}, {"frequency_cm-1": 356, "symmetry": "Bg", "relative_intensity": null, "raman_active": true, "kinetic_energy": "O 91%", "motion": "shifts OH groups"}, {"frequency_cm-1": 356, "symmetry": "Ag", "relative_intensity": null, "raman_active": true, "kinetic_energy": "O 91%", "motion": "shifts OH groups"}, {"frequency_cm-1": 358, "symmetry": "Au (∥ b)", "relative_intensity": 7, "raman_active": false, "kinetic_energy": "O 89%", "motion": "shifts OH groups"}, {"frequency_cm-1": 364, "symmetry": "Bu (⊥ b)", "relative_intensity": 9, "raman_active": false, "kinetic_energy": "O 87%", "motion": "shifts OH groups"}, {"frequency_cm-1": 375, "symmetry": "Au (∥ b)", "relative_intensity": 2, "raman_active": false, "kinetic_energy": "O 88%", "motion": "shifts OH groups"}, {"frequency_cm-1": 383, "symmetry": "Bu (⊥ b)", "relative_intensity": 4, "raman_active": false, "kinetic_energy": "O 85%", "motion": "shifts OH groups"}, {"frequency_cm-1": 399, "symmetry": "Bg", "relative_intensity": null, "raman_active": true, "kinetic_energy": "O 93%", "motion": "shifts OH groups"}, {"frequency_cm-1": 401, "symmetry": "Ag", "relative_intensity": null, "raman_active": true, "kinetic_energy": "O 92%", "motion": "shifts OH groups"}, {"frequency_cm-1": 454, "symmetry": "Ag", "relative_intensity": null, "raman_active": true, "kinetic_energy": "O 99%", "motion": "bends SO₄ groups"}, {"frequency_cm-1": 455, "symmetry": "Bg", "relative_intensity": null, "raman_active": true, "kinetic_energy": "O 99%", "motion": "bends SO₄ groups"}, {"frequency_cm-1": 458, "symmetry": "Au (∥ b)", "relative_intensity": 0, "raman_active": false, "kinetic_energy": "O 99%", "motion": "bends SO₄ groups"}, {"frequency_cm-1": 460, "symmetry": "Bu (⊥ b)", "relative_intensity": 0, "raman_active": false, "kinetic_energy": "O 99%", "motion": "bends SO₄ groups"}, {"frequency_cm-1": 468, "symmetry": "Ag", "relative_intensity": null, "raman_active": true, "kinetic_energy": "O 99%", "motion": "bends SO₄ groups"}, {"frequency_cm-1": 481, "symmetry": "Bg", "relative_intensity": null, "raman_active": true, "kinetic_energy": "O 99%", "motion": "bends SO₄ groups"}, {"frequency_cm-1": 484, "symmetry": "Bu (⊥ b)", "relative_intensity": 0, "raman_active": false, "kinetic_energy": "O 96%", "motion": "bends SO₄ groups"}, {"frequency_cm-1": 501, "symmetry": "Au (∥ b)", "relative_intensity": 0, "raman_active": false, "kinetic_energy": "O 99%", "motion": "bends SO₄ groups"}, {"frequency_cm-1": 591, "symmetry": "Bu (⊥ b)", "relative_intensity": 8, "raman_active": false, "kinetic_energy": "O 71%, S 27%", "motion": "bends SO₄ groups"}, {"frequency_cm-1": 591, "symmetry": "Ag", "relative_intensity": null, "raman_active": true, "kinetic_energy": "O 69%, S 29%", "motion": "bends SO₄ groups"}, {"frequency_cm-1": 596, "symmetry": "Au (∥ b)", "relative_intensity": 2, "raman_active": false, "kinetic_energy": "O 72%, S 27%", "motion": "bends SO₄ groups"}, {"frequency_cm-1": 597, "symmetry": "Bg", "relative_intensity": null, "raman_active": true, "kinetic_energy": "O 70%, S 30%", "motion": "bends SO₄ groups"}, {"frequency_cm-1": 604, "symmetry": "Au (∥ b)", "relative_intensity": 9, "raman_active": false, "kinetic_energy": "O 69%, S 29%", "motion": "bends SO₄ groups"}, {"frequency_cm-1": 616, "symmetry": "Bu (⊥ b)", "relative_intensity": 11, "raman_active": false, "kinetic_energy": "O 75%, S 24%", "motion": "bends SO₄ groups"}, {"frequency_cm-1": 619, "symmetry": "Ag", "relative_intensity": null, "raman_active": true, "kinetic_energy": "O 72%, S 24%", "motion": "bends SO₄ groups"}, {"frequency_cm-1": 626, "symmetry": "Bu (⊥ b)", "relative_intensity": 10, "raman_active": false, "kinetic_energy": "O 74%, S 22%", "motion": "bends SO₄ groups"}, {"frequency_cm-1": 627, "symmetry": "Ag", "relative_intensity": null, "raman_active": true, "kinetic_energy": "O 76%, S 23%", "motion": "bends SO₄ groups"}, {"frequency_cm-1": 627, "symmetry": "Bg", "relative_intensity": null, "raman_active": true, "kinetic_energy": "O 78%, S 21%", "motion": "bends SO₄ groups"}, {"frequency_cm-1": 635, "symmetry": "Bg", "relative_intensity": null, "raman_active": true, "kinetic_energy": "O 78%, S 21%", "motion": "bends SO₄ groups"}, {"frequency_cm-1": 635, "symmetry": "Au (∥ b)", "relative_intensity": 2, "raman_active": false, "kinetic_energy": "O 78%, S 22%", "motion": "bends SO₄ groups"}, {"frequency_cm-1": 765, "symmetry": "Bu (⊥ b)", "relative_intensity": 23, "raman_active": false, "kinetic_energy": "H 85%", "motion": "turns OH groups"}, {"frequency_cm-1": 770, "symmetry": "Ag", "relative_intensity": null, "raman_active": true, "kinetic_energy": "H 85%", "motion": "turns OH groups"}, {"frequency_cm-1": 783, "symmetry": "Au (∥ b)", "relative_intensity": 10, "raman_active": false, "kinetic_energy": "H 88%", "motion": "turns OH groups"}, {"frequency_cm-1": 795, "symmetry": "Bg", "relative_intensity": null, "raman_active": true, "kinetic_energy": "H 90%", "motion": "turns OH groups"}, {"frequency_cm-1": 864, "symmetry": "Bu (⊥ b)", "relative_intensity": 39, "raman_active": false, "kinetic_energy": "H 92%", "motion": "turns OH groups"}, {"frequency_cm-1": 865, "symmetry": "Au (∥ b)", "relative_intensity": 1, "raman_active": false, "kinetic_energy": "H 92%", "motion": "turns OH groups"}, {"frequency_cm-1": 867, "symmetry": "Ag", "relative_intensity": null, "raman_active": true, "kinetic_energy": "H 94%", "motion": "turns OH groups"}, {"frequency_cm-1": 869, "symmetry": "Bg", "relative_intensity": null, "raman_active": true, "kinetic_energy": "H 95%", "motion": "turns OH groups"}, {"frequency_cm-1": 975, "symmetry": "Au (∥ b)", "relative_intensity": 25, "raman_active": false, "kinetic_energy": "O 75%, S 24%", "motion": "stretches S–O"}, {"frequency_cm-1": 991, "symmetry": "Bg", "relative_intensity": null, "raman_active": true, "kinetic_energy": "O 83%, S 17%", "motion": "stretches S–O"}, {"frequency_cm-1": 993, "symmetry": "Bu (⊥ b)", "relative_intensity": 36, "raman_active": false, "kinetic_energy": "O 77%, S 22%", "motion": "stretches S–O"}, {"frequency_cm-1": 996, "symmetry": "Ag", "relative_intensity": null, "raman_active": true, "kinetic_energy": "O 80%, S 20%", "motion": "stretches S–O"}, {"frequency_cm-1": 1064, "symmetry": "Au (∥ b)", "relative_intensity": 10, "raman_active": false, "kinetic_energy": "O 79%, S 20%", "motion": "stretches S–O"}, {"frequency_cm-1": 1069, "symmetry": "Bu (⊥ b)", "relative_intensity": 54, "raman_active": false, "kinetic_energy": "O 76%, S 23%", "motion": "stretches S–O"}, {"frequency_cm-1": 1072, "symmetry": "Bg", "relative_intensity": null, "raman_active": true, "kinetic_energy": "O 74%, S 26%", "motion": "stretches S–O"}, {"frequency_cm-1": 1074, "symmetry": "Ag", "relative_intensity": null, "raman_active": true, "kinetic_energy": "O 75%, S 25%", "motion": "stretches S–O"}, {"frequency_cm-1": 1152, "symmetry": "Au (∥ b)", "relative_intensity": 100, "raman_active": false, "kinetic_energy": "O 57%, S 42%", "motion": "stretches S–O antisymmetrically"}, {"frequency_cm-1": 1156, "symmetry": "Ag", "relative_intensity": null, "raman_active": true, "kinetic_energy": "O 57%, S 42%", "motion": "stretches S–O antisymmetrically"}, {"frequency_cm-1": 1157, "symmetry": "Bu (⊥ b)", "relative_intensity": 49, "raman_active": false, "kinetic_energy": "O 57%, S 43%", "motion": "stretches S–O antisymmetrically"}, {"frequency_cm-1": 1179, "symmetry": "Ag", "relative_intensity": null, "raman_active": true, "kinetic_energy": "O 57%, S 42%", "motion": "stretches S–O antisymmetrically"}, {"frequency_cm-1": 1191, "symmetry": "Bu (⊥ b)", "relative_intensity": 71, "raman_active": false, "kinetic_energy": "O 58%, S 41%", "motion": "stretches S–O antisymmetrically"}, {"frequency_cm-1": 1191, "symmetry": "Bg", "relative_intensity": null, "raman_active": true, "kinetic_energy": "O 56%, S 43%", "motion": "stretches S–O antisymmetrically"}, {"frequency_cm-1": 1219, "symmetry": "Au (∥ b)", "relative_intensity": 14, "raman_active": false, "kinetic_energy": "O 58%, S 42%", "motion": "stretches S–O antisymmetrically"}, {"frequency_cm-1": 1262, "symmetry": "Bg", "relative_intensity": null, "raman_active": true, "kinetic_energy": "O 58%, S 41%", "motion": "stretches S–O antisymmetrically"}, {"frequency_cm-1": 3671, "symmetry": "Au (∥ b)", "relative_intensity": 33, "raman_active": false, "kinetic_energy": "H 94%", "motion": "stretches O–H"}, {"frequency_cm-1": 3671, "symmetry": "Bu (⊥ b)", "relative_intensity": 3, "raman_active": false, "kinetic_energy": "H 94%", "motion": "stretches O–H"}, {"frequency_cm-1": 3672, "symmetry": "Ag", "relative_intensity": null, "raman_active": true, "kinetic_energy": "H 94%", "motion": "stretches O–H"}, {"frequency_cm-1": 3679, "symmetry": "Bg", "relative_intensity": null, "raman_active": true, "kinetic_energy": "H 94%", "motion": "stretches O–H"}]}, "structure": {"cell": {"a": 4.413, "b": 12.254, "c": 6.953, "beta": 111.02}, "sites": [["Gd", "4e", 0.1639, 0.0618, 0.3014], ["H", "4e", 0.2128, 0.6541, -0.0206], ["S", "4e", 0.4119, 0.1475, 0.8917], ["O", "4e", 0.1982, 0.0687, 0.9511], ["O", "4e", 0.2353, 0.2503, 0.8268], ["O", "4e", 0.235, 0.5826, 0.0432], ["O", "4e", 0.2917, 0.6661, 0.431], ["O", "4e", 0.4808, 0.0991, 0.7176]], "relaxed_in": "r²SCAN", "starting_structure": "a measured one from the Crystallography Open Database"}, "ground_state": {"method": "r²SCAN", "program": "dft", "energy_above_hull_meV_per_atom": 0, "magnetic_order": "antiferromagnetic", "kind_of_order_is_decided_in_this_method": false}, "notes_on_the_results": {"notes": ["The Born charges, as means over directions and each element's atoms, are 4.07 for Gd, 0.44 for H, 4.03 for S and −1.71 for O. A line's dipole needn't follow from the mean Born charges, since their principal values run from −3.35 to −0.94 for O.", "The remaining notes are on the crystal's structure and ground state.", "The magnetic order is undecided, since the lowest states are too close to rank with confidence."]}, "run_times": {"this_property": ["r²SCAN finite-difference Γ-point phonons with their ground state (32 atoms, 30 k-points, spin-polarised): 26 min on 16 vCPUs (AMD EPYC).", "r²SCAN single point with Berry-phase polarisation, 49 runs (32 atoms, 40 k-points, spin-polarised): 18 to 40 s each on 16 vCPUs, summing to 23 min.", "HSE06 single point (32 atoms, 10 k-points, spin-polarised): 39 s on 16 vCPUs (AMD EPYC).", "HSE06 DFPT permittivity and Born charges with their ground state (32 atoms, 10 k-points, further k-points of its own for the field's response, spin-polarised): 5.0 min on 32 vCPUs (AMD EPYC).", "Together these used 16 vCPU-hours."]}}